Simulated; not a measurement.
{"formula": "V2AtBr5", "space_group": "C2", "property": "magnetic ordering temperature, exchange couplings and magnons", "method": {"name": "r²SCAN+U+rVV10 (U = 1 eV on V) fit to collinear orders' energies, with a classical Monte Carlo", "program": "The DFT code and UppASD 6.0.2", "known_error": "On oxides and fluorides with a U it was mostly too low, and came within a quarter of the measured ordering temperature for 7 of 9 in our first test but only 1 of 11 in a second, where it gave 0.1 to 2 times the measured one, and it was far too high for a ferromagnetic iodide."}, "notes": ["The couplings are from the energies of collinear orders, with the relaxed crystal held. 33 runs were made, in cells of up to 32 atoms. The k-meshes have 12 to 18 points.", "The Curie–Weiss temperature is much rougher than an ordering temperature, and can have the wrong sign where couplings compete.", "With the same couplings, quantum spins S would have mean-field and Curie–Weiss temperatures (S + 1)/S times as large as these classical ones.", "With a U the couplings and magnons may still be too strong. Classical spins order too low, which can hide that in the temperature.", "The values leave out spin–orbit coupling.", "The remaining notes are on the crystal's structure and ground state.", "Nearly all the compounds of At from which the hull is built are copies of like elements' compounds, so a missing competing phase is likelier than usual.", "Spin–orbit coupling, left out unless a result names it, is strong in At. In our r²SCAN tests it raised four astatides' formation energies by 0.2 eV per At atom, lowered KAtF₄'s by as much, and narrowed the astatides' gaps by up to 0.9 eV.", "The ground state's two gaps alone don't show whether spin–orbit coupling has inverted the bands.", "In our tests on five chlorides and bromides, the gap in r²SCAN with a U was up to 1.5 eV too narrow.", "With spin–orbit coupling a gap in r²SCAN+U+rVV10 is usually too narrow, unless the bands are inverted, so it needn't be nearer the real one than the gap without.", "r²SCAN+U+rVV10 can choose the wrong magnetic order, or give one to a crystal that really has none.", "With a U, an order of the d orbitals can distort a crystal far more than it really does."], "caution": "Some of these results are doubtful; see the notes after them.", "values": {"neel_temperature_K": null}, "structure": {"cell": {"a": 11.356, "b": 6.805, "c": 6.29, "beta": 90.11}, "sites": [["V", "4c", 0.0003, 0, 0.7469], ["At", "2a", 0, 0.6566, 0], ["Br", "2b", 0, 0.2998, 0.5], ["Br", "4c", 0.153, 0.1431, 0.9915], ["Br", "4c", 0.1558, 0.8581, 0.4922]], "relaxed_in": "r²SCAN+U+rVV10 (U = 1 eV on V)", "starting_structure": "a guess, made by putting other elements into another crystal's structure, with its cell estimated from like compounds, by learned potentials and a fit to DFT's volumes"}, "ground_state": {"method": "r²SCAN+U+rVV10", "program": "dft", "energy_above_hull_meV_per_atom": 85, "magnetic_order": "antiferromagnetic"}, "notes_on_the_results": {"notes": ["The fit is too poor for any of the figures below to be given as a value. Such a misfit comes from couplings of more than two spins, from orbitals that are filled differently in different orders, or from longer couplings than could be fitted.", "They are fitted to E = −Σ J e·e over pairs of unit vectors, so a positive J favours parallel spins. There are 7 couplings, out to 6.6 Å, which take in those of longer bonds. Of the couplings, 4 are too small to tell from none, and taken as none. The fit has no separate term for one bond within that reach, at 6.62 Å, so its coupling is either missing or taken in by others. The fit misses the energies by 7.3 meV per spin, where those energies span 59 meV per spin. The spins are V 2.0 μB, by the orders' net moments.", "The chief couplings in meV, each with the first atom's number of such neighbours and how their spins lie: V–V −21.9 (1 at 3.11 Å, opposed), −14.4 (1 at 3.18 Å, opposed), +17.1 (1 at 6.29 Å, parallel).", "All of one atom's couplings add up to: V +53.4 meV. In such a sum each counts as positive where it favours this order. In the model, parallel spins lie 36 meV per spin above this order, with the structure held.", "In the model this order is stable against every small turn, so no spiral, canting or other order lies lower.", "In a classical Monte Carlo (UppASD) it orders at 6.9 K, against 221 K in mean field. Its couplings of over a twentieth of the strongest join the spins only into chains. The Monte Carlo's figure then rests on what little holds the order together, and on the shape of the sample that was simulated, so it isn't given as a value. Whether and where the real crystal orders would also depend on quantum fluctuations and on the anisotropy, which is left out. The Curie–Weiss temperature is −74 K for these classical spins.", "Magnons, by UppASD's linear spin-wave theory without anisotropy: their band is 104 meV wide, and the lowest branch's long waves travel at up to 28 km/s. Another branch, with little or no gap, reaches 32 km/s, by the same theory in our own scripts. The second is taken as the magnons' speed.", "The remaining notes are on the crystal's structure and ground state.", "The crystal's relaxation began in space group Amm2 with 8 atoms in the primitive cell, and didn't keep that symmetry."]}, "run_times": {"this_property": ["r²SCAN+U+rVV10 single point, 33 runs (spin-polarised): from 29 s (16 atoms, 18 k-points) to 45 min (32 atoms, 12 k-points) on 16 vCPUs, summing to 11 h.", "r²SCAN+U+rVV10 single point, with its SCF unconverged (32 atoms, 12 k-points, spin-polarised): 14 min on 16 vCPUs (Intel Xeon).", "UppASD, classical Heisenberg Monte Carlo temperature scan with the model's ground state and spin waves (4 spins and 6 couplings per cell, supercells of some thousands of spins): 12 s on 16 vCPUs (Intel Xeon).", "Together these used 180 vCPU-hours."]}}